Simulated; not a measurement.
{"formula": "Ba2BiTaS6", "space_group": "C2/m", "property": "phonon spectrum", "method": {"name": "harmonic phonons by finite displacements in r²SCAN+rVV10", "program": "Our DFT code for the forces and phonopy 4.13 for the interpolation, with our own scripts for the force constants and sums", "known_error": "In our tests of r²SCAN, 11 of 136 crystals with a measured structure had an imaginary mode, and in 7 crystals whose lowest mode was at 20i to 73i cm⁻¹, VASP's lay within 9 cm⁻¹ of it."}, "notes": ["The force constants are from frozen waves at 6 distinct wavevectors, on a superlattice that is at least 14 Å across.", "The LO–TO splitting is from Born charges and ε∞ found by perturbation theory in our DFT code with r²SCAN.", "The zone's boundary is listed only where a wave doubles the cell.", "The dispersion's lines are in the reciprocal axes of the conventional cell, and run from Γ up to the wave that doubles the primitive cell. A point with * is interpolated, which is least sure for the lowest branches, and can make a real mode imaginary. At ζ = 0 the longitudinal modes have their shift for that direction.", "A negative frequency is an imaginary one.", "Wavevectors q are in the reciprocal axes of the conventional cell.", "The vibrations are calculated without spin–orbit coupling, which can shift them with such heavy atoms.", "The remaining notes are on the crystal's structure and ground state.", "Without spin–orbit coupling, the gap in r²SCAN+rVV10 of a compound of Pb, Bi or Po can be far wider than the real one, as it is in PbTe and Bi₂Te₃.", "With spin–orbit coupling a gap in r²SCAN+rVV10 is usually too narrow, so it needn't be nearer the real one than the gap without."], "caution": "Some of these results are doubtful; see the notes after them.", "values": {"has_imaginary_modes": true, "most_imaginary_frequency_cm-1": -66, "most_imaginary_at": "Γ", "highest_frequency_cm-1": 421, "optical_frequencies_at_gamma_cm-1": [-66, -60, -52, 35, 45, 69, 75, 84, 86, 88, 114, 120, 126, 142, 143, 146, 149, 180, 189, 210, 228, 235, 249, 276, 296, 305, 415], "frequencies_at_zone_boundary_cm-1": {"q = (1, 0, 0)": [-48, -41, -14, -13, 19, 29, 53, 57, 74, 75, 77, 102, 110, 116, 123, 146, 152, 156, 162, 175, 192, 205, 211, 229, 237, 247, 275, 301, 358, 412], "q = (1/2, 1/2, 1/2)": [-44, -38, -6, 28, 41, 42, 47, 53, 60, 62, 87, 93, 110, 130, 134, 138, 149, 157, 163, 180, 188, 198, 199, 228, 249, 251, 259, 309, 360, 410], "q = (1/2, 1/2, 0)": [-28, -12, 38, 51, 55, 56, 77, 79, 88, 94, 98, 98, 108, 114, 125, 141, 145, 149, 160, 188, 192, 197, 205, 224, 257, 278, 301, 310, 370, 402], "q = (1, 0, 1/2)": [-24, 17, 27, 38, 50, 58, 58, 73, 87, 98, 101, 105, 108, 112, 116, 135, 145, 152, 160, 167, 182, 218, 220, 224, 256, 263, 296, 306, 374, 405], "q = (0, 0, 1/2)": [-12, -12, 20, 38, 54, 57, 60, 79, 83, 85, 102, 104, 107, 108, 114, 129, 138, 142, 151, 185, 190, 204, 218, 235, 257, 260, 295, 306, 373, 407]}, "dispersion_cm-1": {"(ζ, 0, 0)": {"ζ = 0": [-66, -52, 0, 0, 0, 35, 45, 58, 69, 75, 84, 86, 114, 118, 126, 128, 143, 146, 148, 180, 189, 197, 210, 228, 235, 276, 296, 305, 350, 415], "ζ = 1/2*": [-38, -12, 30, 38, 43, 54, 61, 63, 67, 73, 84, 97, 102, 121, 129, 140, 149, 154, 155, 184, 188, 200, 214, 227, 247, 281, 289, 313, 370, 421], "ζ = 1": [-48, -41, -14, -13, 19, 29, 53, 57, 74, 75, 77, 102, 110, 116, 123, 146, 152, 156, 162, 175, 192, 205, 211, 229, 237, 247, 275, 301, 358, 412]}, "(0, ζ, 0)": {"ζ = 0": [-60, -52, 0, 0, 0, 35, 45, 69, 75, 82, 84, 86, 88, 120, 124, 139, 142, 146, 149, 177, 180, 189, 210, 228, 249, 276, 296, 305, 348, 415], "ζ = 1/2*": [-41, -23, 23, 31, 40, 43, 67, 76, 77, 83, 94, 100, 109, 116, 126, 137, 142, 146, 153, 182, 189, 202, 206, 225, 245, 264, 284, 301, 358, 399], "ζ = 1": [-48, -41, -14, -13, 19, 29, 53, 57, 74, 75, 77, 102, 110, 116, 123, 146, 152, 156, 162, 175, 192, 205, 211, 229, 237, 247, 275, 301, 358, 412]}, "(0, 0, ζ)": {"ζ = 0": [-66, -58, 0, 0, 0, 35, 45, 62, 69, 75, 84, 86, 95, 114, 126, 132, 143, 146, 148, 172, 189, 210, 216, 228, 235, 261, 296, 305, 358, 415], "ζ = 1/4*": [-30, 21, 28, 30, 41, 46, 57, 59, 71, 74, 77, 89, 102, 122, 125, 127, 139, 141, 150, 182, 187, 206, 217, 232, 239, 260, 301, 307, 363, 414], "ζ = 1/2": [-12, -12, 20, 38, 54, 57, 60, 79, 83, 85, 102, 104, 107, 108, 114, 129, 138, 142, 151, 185, 190, 204, 218, 235, 257, 260, 295, 306, 373, 407]}}, "density_of_states": {"bin_width_cm-1": 25, "percent_of_modes": [3, 10, 11, 8, 10, 11, 7, 7, 5, 5, 5, 3, 3, 0, 3, 0, 3], "percent_imaginary": 4.8}, "mean_frequency_cm-1": null, "zero_point_energy_meV_per_atom": null, "vibrational_entropy_J_per_K_mol_atoms": null, "isochoric_heat_capacity_J_per_K_mol_atoms": null}, "structure": {"cell": {"a": 12.243, "b": 7.054, "c": 7.321, "beta": 125.02}, "sites": [["Ba", "4i", 0.2472, 0, 0.7376], ["Bi", "2a", 0, 0, 0], ["Ta", "2d", 0, 0.5, 0.5], ["S", "4i", 0.2672, 0, 0.1805], ["S", "8j", 0.0498, 0.2592, 0.3184]], "relaxed_in": "r²SCAN+rVV10", "starting_structure": "a calculated one from the Open Quantum Materials Database"}, "ground_state": {"method": "r²SCAN+rVV10", "program": "our DFT code", "energy_above_hull_meV_per_atom": 82, "magnetic_order": "none"}, "notes_on_the_results": {"notes": ["There are imaginary modes at 6 of the 6 wavevectors that were calculated. The lowest calculated mode is 66i cm⁻¹ at Γ. It has 68% of its kinetic energy on S, 21% on Bi and 11% on Ta, and moves the atoms mostly along b. S moves furthest. So the crystal would distort at 0 K, unless zero-point motion prevents it. Heat can make such a structure stable, which harmonic phonons can't show.", "The optical frequencies at Γ are without the shift of the longitudinal modes, which takes none above the highest.", "The sums over the modes don't count as values, since they need every mode to be real. With every imaginary mode, which is 4.8% of all, taken as a real one of the same size, the sums over the zone give a mean frequency of 150 cm⁻¹, a zero-point energy of 27.8 meV per atom, and at 298 K an entropy of 41.2 and a heat capacity of 23.5 J/(K·mol of atoms). The lowest gap in the spectrum runs from 313 to 348 cm⁻¹."]}, "run_times": {"this_property": ["Our DFT code, r²SCAN+rVV10 single point (10 atoms, 128 k-points): 20 s on 4 vCPUs (Intel Xeon).", "Our DFT code, r²SCAN+rVV10 single point, 84 runs: from 6 s (10 atoms, 128 k-points) to 39 s (20 atoms, 64 k-points) on 16 vCPUs, summing to 26 min.", "Our DFT code, r²SCAN DFPT permittivity and Born charges with their ground state (10 atoms, 108 k-points, 7×7×7 k-mesh for the density and further k-points of its own for the field's response): 3.8 min on 16 vCPUs (Intel Xeon).", "phonopy, phonon spectrum and thermal properties from given force constants (10 atoms): 3 s on 4 vCPUs (AMD EPYC).", "phonopy, phonon density of states from given force constants (10 atoms): 2 s on 4 vCPUs (AMD EPYC).", "phonopy, phonon dispersion from given force constants (10 atoms): 1 s on 4 vCPUs (AMD EPYC).", "Together these used 8.1 vCPU-hours."]}}